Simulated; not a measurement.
{"material": "amorphous ZrO₂", "defect": "Ti in place of Zr", "method": "These results are calculated by density functional theory, in the hybrid HSE06 unless a key names another functional. The film is modelled by 6 periodic cells, with no surface, which were chosen from 12 for a low energy and a wide gap. First the learned potential PET-MAD-S 1.6 quenched them from the melt at about 70 K/ps, with springs to keep hot anions from pairing. r²SCAN then aged each by keeping whichever of over 100 local disturbances lowered it, and r²SCAN+rVV10 relaxed it to zero stress. Plain r²SCAN then relaxed its atoms once more. Each site is a random Zr atom of a cell. The film only relaxes about the defect, and isn't melted or annealed with it, so an impurity that was there during growth may be bonded otherwise. Our plane-wave PAW DFT code relaxed each charge at fixed volume and spin, first in r²SCAN (500 eV) from distorted starts and from the neighbouring charges' structures, and then in HSE06 (450 eV) from the best of those, at Γ. Spin–orbit coupling and zero-point motion are left out. Charged cells have Kumagai and Oba's correction, and vertical levels that of Gake et al., both in our own code, with the film's dielectric constants from perturbation theory in r²SCAN, at Γ in one to three of its cells.", "known_error": "In our tests, mostly on vacancies, H and main-group guests in oxides and nitrides, a site's thermodynamic level in HSE06 moved by 0.05 eV in VASP at the same structures (root mean square), by 0.2 in a cell four times as large, and by 0.2 with 60% more starts, which moved a mean of six sites by 0.1. Most hardly moved, and a few by 1 eV or more. Those starts moved HSE06's vertical levels by 0.4 eV, and formation energies in both HSE06 and r²SCAN by 0.2, apart from two sites in Si₃N₄. Where we compared them, HSE06's gaps of such cells lay from about 1.5 eV under measured ones (SiO₂ and AlN) to about 1 over (Nb₂O₅), so whether a level near an edge is in a real film's gap isn't settled.", "check_against_measurements": "In HSE06, eleven vertical levels in amorphous oxides were 0.9 eV from measured absorption, photoemission and detrapping energies (root mean square), which misses our bar of 0.6, though an absorption also has the attraction that these leave out. The error in a change was 1.2 eV, against 2.1 for predicting none. HSE06's thermodynamic levels in two silicate glasses failed against redox potentials in melts: under 80% of pairs were in order, and changes were worse than predicting none. A melt compensates each charge and these cells don't, and the errors follow the defect's charge, by about 1 eV for each unit.", "definitions": "A level is the Fermi level at which two relaxed charges are equal in energy, whatever barrier lies between them. A vertical level keeps the atoms of its first charge, and has no attraction between electron and hole. Each method's edges are its own highest filled and lowest empty levels of the same cell with nothing added. They can be tail states, and they and the film's own traps can lie on the miscoordinated atoms that a fast quench leaves. U is the level at which a charge gains an electron less that at which it loses one. It is given only at sites where every carrier is on or beside the defect, and the spin on the Ti changes in both steps with no bond between anions made or broken, so its mean needn't be the difference of the mean levels. A carrier counts as spread if under about half of it lies in a sphere of 15 atoms' volume. So small a cell can't hold a shallow, hydrogen-like state. A state with no unpaired electron is spin-restricted. Each method has its own state of each charge, which is the lowest that it found, except that one with a spread carrier has to be 0.7 eV lower to count, and one with a carrier trapped elsewhere 0.5 eV. Charges that weren't tried can be lower, as the film itself can trap further carriers. A bond is any contact within 0.45 Å of the covalent radii's sum that no third atom bridges at over 80°. Formation energies have the Fermi level at the method's own valence edge, and exchange atoms with ω-Ti and ω-Zr. They leave out what the glass itself gained, where undoing the defect shows a gain. If the Ti held all the change, its formal valence would be the charge plus 4.", "charges_tried": ["+1", "0", "−1", "−2"], "sites": 6, "levels": [{"charges": "+1/0", "above_valence_edge_in_hse06_ev": {"mean": 0.87, "standard_deviation": 0.14, "sites": 6}, "below_conduction_edge_in_hse06_ev": {"mean": 4.34, "standard_deviation": 0.22, "sites": 6}, "above_valence_edge_by_site_in_hse06_ev": [1.01, 0.68, 1.02, 0.88, 0.76, 0.84], "above_valence_edge_where_all_carriers_are_on_or_beside_the_defect_in_hse06_ev": {"mean": 0.82, "standard_deviation": 0.14, "sites": 4}, "above_valence_edge_in_r2scan_ev": {"mean": 0.17, "standard_deviation": 0.12, "sites": 6}, "notes_on_hse06": ["At 4 of the 6 sites the spin changes on the atoms beside the Ti, and hardly on the Ti itself.", "At 2 of the 6 sites a carrier lies mainly on the film's atoms beyond the defect's first neighbours at charge +1, in a trap that the film has anyway or that the defect made."]}, {"charges": "0/−1", "above_valence_edge_in_hse06_ev": {"mean": 3.61, "standard_deviation": 0.18, "sites": 6}, "below_conduction_edge_in_hse06_ev": {"mean": 1.6, "standard_deviation": 0.12, "sites": 6}, "above_valence_edge_by_site_in_hse06_ev": [3.62, 3.91, 3.43, 3.48, 3.72, 3.52], "above_valence_edge_in_r2scan_ev": {"mean": 3.12, "standard_deviation": 0.17, "sites": 6}}, {"charges": "−1/−2", "above_valence_edge_in_hse06_ev": {"mean": 4.77, "standard_deviation": 0.24, "sites": 6}, "below_conduction_edge_in_hse06_ev": {"mean": 0.44, "standard_deviation": 0.18, "sites": 6}, "above_valence_edge_by_site_in_hse06_ev": [4.93, 4.7, 4.59, 4.4, 4.94, 5.03], "above_valence_edge_where_all_carriers_are_on_or_beside_the_defect_in_hse06_ev": {"mean": 4.78, "standard_deviation": 0.27, "sites": 5}, "above_valence_edge_in_r2scan_ev": {"mean": 3.9, "standard_deviation": 0.2, "sites": 6}, "notes_on_hse06": ["At 1 of the 6 sites a carrier lies mainly on the film's atoms beyond the defect's first neighbours at charge −2, in a trap that the film has anyway or that the defect made."]}], "vertical_levels": [{"from_charge": "+1", "to_charge": "0", "above_valence_edge_in_hse06_ev": {"mean": 2.58, "standard_deviation": 0.2, "sites": 4}, "below_conduction_edge_in_hse06_ev": {"mean": 2.7, "standard_deviation": 0.24, "sites": 4}, "above_valence_edge_by_site_in_hse06_ev": [2.72, 2.29, null, null, 2.71, 2.6], "notes_on_hse06": ["At 2 of the 6 sites there is no value, as a carrier lay away from the defect, the orbital nearest the gap wasn't the defect's, the changed state wasn't found on it, or a calculation failed. The mean leaves such sites out."]}, {"from_charge": "0", "to_charge": "−1", "above_valence_edge_in_hse06_ev": {"mean": 4.91, "standard_deviation": 0.17, "sites": 6}, "below_conduction_edge_in_hse06_ev": {"mean": 0.3, "standard_deviation": 0.17, "sites": 6}, "above_valence_edge_by_site_in_hse06_ev": [4.78, 5.12, 4.74, 4.9, 5.1, 4.81]}, {"from_charge": "−1", "to_charge": "0", "above_valence_edge_in_hse06_ev": {"mean": 2.37, "standard_deviation": 0.23, "sites": 6}, "below_conduction_edge_in_hse06_ev": {"mean": 2.84, "standard_deviation": 0.17, "sites": 6}, "above_valence_edge_by_site_in_hse06_ev": [2.45, 2.76, 2.07, 2.23, 2.32, 2.37]}, {"from_charge": "−1", "to_charge": "−2", "above_valence_edge_in_hse06_ev": {"mean": 5.28, "sites": 1}, "below_conduction_edge_in_hse06_ev": {"mean": -0.3, "sites": 1}, "above_valence_edge_by_site_in_hse06_ev": [null, null, null, 5.28, null, null], "notes_on_hse06": ["At 5 of the 6 sites there is no value, as a carrier lay away from the defect, the orbital nearest the gap wasn't the defect's, the changed state wasn't found on it, or a calculation failed. The mean leaves such sites out.", "At 1 of the 6 sites it lies within the conduction band."]}, {"from_charge": "−2", "to_charge": "−1", "above_valence_edge_in_hse06_ev": {"mean": 3.72, "standard_deviation": 0.25, "sites": 5}, "below_conduction_edge_in_hse06_ev": {"mean": 1.46, "standard_deviation": 0.18, "sites": 5}, "above_valence_edge_by_site_in_hse06_ev": [3.92, null, 3.54, 3.46, 3.63, 4.04], "notes_on_hse06": ["At 1 of the 6 sites there is no value, as a carrier lay away from the defect, the orbital nearest the gap wasn't the defect's, the changed state wasn't found on it, or a calculation failed. The mean leaves such sites out."]}], "u_by_charge_in_hse06_ev": {"−1": {"mean": 1.23, "standard_deviation": 0.22, "sites": 5}}, "states_in_hse06": [{"charge": "+1", "sites_by_where_its_carriers_lie": {"on or beside the defect": 4, "some trapped elsewhere in the film": 2}, "sites_where_it_is_the_lowest_of_the_charges_tried_somewhere_in_the_gap": 6, "sites_by_unpaired_electrons": {"1": 6}, "sites_by_element_with_most_spin": {"O": 6}, "the_guests_spin_and_bonds_are_of": "the 4 of these sites with no carrier elsewhere", "spin_on_the_added_Ti_where_the_state_has_unpaired_electrons": {"mean": -0.03, "standard_deviation": 0.01, "sites": 4}, "bonds_of_the_added_Ti": {"O": {"mean_number": 6.0, "mean_length_angstrom": 2.01}}, "formation_energy_in_r2scan_ev": {"mean": 1.37, "standard_deviation": 0.25, "sites": 6}}, {"charge": "0", "sites_where_it_is_the_lowest_of_the_charges_tried_somewhere_in_the_gap": 6, "sites_by_unpaired_electrons": {"0": 6}, "bonds_of_the_added_Ti": {"O": {"mean_number": 6.0, "mean_length_angstrom": 2.03}}, "formation_energy_in_r2scan_ev": {"mean": 1.54, "standard_deviation": 0.15, "sites": 6}}, {"charge": "−1", "sites_by_where_its_carriers_lie": {"on or beside the defect": 6}, "sites_where_it_is_the_lowest_of_the_charges_tried_somewhere_in_the_gap": 6, "sites_by_unpaired_electrons": {"1": 6}, "sites_by_element_with_most_spin": {"Ti": 6}, "spin_on_the_added_Ti_where_the_state_has_unpaired_electrons": {"mean": 0.9, "standard_deviation": 0.01, "sites": 6}, "bonds_of_the_added_Ti": {"O": {"mean_number": 6.0, "mean_length_angstrom": 2.13}}, "formation_energy_in_r2scan_ev": {"mean": 4.66, "standard_deviation": 0.28, "sites": 6}}, {"charge": "−2", "sites_by_where_its_carriers_lie": {"on or beside the defect": 5, "some trapped elsewhere in the film": 1}, "sites_where_it_is_the_lowest_of_the_charges_tried_somewhere_in_the_gap": 6, "sites_by_unpaired_electrons": {"2": 6}, "sites_by_element_with_most_spin": {"Ti": 6}, "the_guests_spin_and_bonds_are_of": "the 5 of these sites with no carrier elsewhere", "spin_on_the_added_Ti_where_the_state_has_unpaired_electrons": {"mean": 1.58, "standard_deviation": 0.05, "sites": 5}, "bonds_of_the_added_Ti": {"O": {"mean_number": 6.0, "mean_length_angstrom": 2.22}}, "formation_energy_in_r2scan_ev": {"mean": 8.56, "standard_deviation": 0.4, "sites": 6}}], "film": {"cells": 6, "atoms_in_a_cell": {"O": 72, "Zr": 36}, "atoms_of_all_its_cells_by_number_of_bonds_in_r2scan": {"O": {"2": 12, "3": 262, "4": 156, "5": 2}, "Zr": {"5": 6, "6": 79, "7": 109, "8": 21, "9": 1}}, "density_in_r2scan_rvv10_g_per_cm3": 5.51, "static_dielectric_constant_in_r2scan": 21.55, "electronic_dielectric_constant_in_r2scan": 4.72, "gap_in_hse06_ev": 5.21, "gap_in_r2scan_ev": 4.05, "cells_found_to_trap_one_hole_stably_with_nothing_added_in_hse06": "6 of 6", "level_of_that_hole_above_valence_edge_in_hse06_ev": {"mean": 0.97, "standard_deviation": 0.06, "sites": 6}, "cells_found_to_trap_one_electron_stably_with_nothing_added_in_hse06": "6 of 6", "level_of_that_electron_above_valence_edge_in_hse06_ev": {"mean": 4.61, "standard_deviation": 0.12, "sites": 6}}, "run_times": ["a batch of r²SCAN relaxations in our DFT code, 94 runs (108 atoms): 10 to 805 s each on 16 vCPUs (AMD EPYC, Intel Xeon).", "a batch of HSE06 relaxations in our DFT code, 40 runs (108 atoms): 39 to 1,102 s each on 16 vCPUs (AMD EPYC).", "a batch of HSE06 single points in our DFT code, 6 runs (108 atoms): 163 to 519 s each on 16 vCPUs (AMD EPYC)."]}